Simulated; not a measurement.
{"subject": "2H-WSe₂ with V on 3.12% of the W sites (5.0×10²⁰ cm⁻³)", "series": ["Dopants on 3.12% of the W sites of 2H-WSe₂ (5.0×10²⁰ cm⁻³)", "V on W in 2H-WSe₂"], "host": {"name": "2H-WSe₂", "space_group": "P6_3/mmc", "conventional_vectors_ang": {"a": [3.3, 0.0, 0.0], "b": [-1.65, 2.858, 0.0], "c": [0.0, 0.0, 13.151]}, "about": "Its lattice was relaxed beforehand in our DFT code, with r²SCAN+rVV10. It's the bulk layered crystal, and not a monolayer. Where the cell has several layers, only one holds a dopant.", "conduction_edge_at": "0.54 of the way from Γ to K", "valence_edge_at": "Γ"}, "cell": {"about": "One neutral dopant in a periodic cell with the undoped lattice, so the dopants form an ordered array, all of them substitutional, with no pairs, clusters or compensating defects. It doesn't show whether so much can be dissolved, or how much of it would be active in a real sample. In particular, one neutral dopant can't form a negative DX centre by taking another's electron.", "formula": "W31Se64V", "nearest_dopants_apart_ang": 13.2, "vectors_ang": [[0.0, 0.0, 13.151], [13.2, 0.0, 0.0], [6.6, 11.432, 0.0]]}, "structure": {"method": "r²SCAN+rVV10 in VASP 6.6.1 (our patched build), on a k-mesh of 3×3×3, through Γ, with our own optimiser. PBEsol first relaxed 6 starts with no symmetry in a cell of 72 atoms: the dopant on its site, with its neighbours moved out or in, with a bond broken in either of two ways, and shaken. r²SCAN+rVV10 then relaxed the lowest few there, each with the symmetry that it nearly had, and the best once more with no symmetry and a bond stretched. The lowest, and up to three others that might be lower at this concentration, were then relaxed in this cell. A form with less symmetry is taken only if it's lower by about 0.03 eV. In r²SCAN+rVV10, a dopant whose valence differs from the replaced atom's began with a moment, and unless one is given lost it, or was lower without it. A hybrid's own relaxation, which wasn't run, might trap a carrier that this leaves free.", "site": "W site, beside 6 Se", "point_group": "-6m2", "keeps_the_site's_symmetry": true, "dopant's_move_ang": 0.0, "bonds_ang": ["Se 2.482", "Se 2.482", "Se 2.482", "Se 2.482", "Se 2.482", "Se 2.482"], "the_replaced_atom's_bonds_ang": ["Se 2.533", "Se 2.533", "Se 2.533", "Se 2.533", "Se 2.533", "Se 2.533"], "atoms_near_the_dopant_ang": ["V 0.000 0.000 0.000", "Se -1.620 -0.935 1.632", "Se -1.620 -0.935 -1.632", "Se 0.000 1.870 1.632", "Se 0.000 1.870 -1.632", "Se 1.620 -0.935 1.632", "Se 1.620 -0.935 -1.632", "W 1.652 2.866 0.000", "W -1.656 -2.864 0.000", "W 3.308 -0.002 0.000", "W 1.656 -2.864 0.000", "W -3.308 -0.002 0.000", "W -1.652 2.866 0.000", "Se 3.296 1.903 1.667", "Se 3.296 1.903 -1.667", "Se 0.000 -3.806 1.667", "Se 0.000 -3.806 -1.667", "Se -3.296 1.903 1.667", "Se -3.296 1.903 -1.667"]}, "lattice_strain": {"method": "r²SCAN+rVV10 in VASP 6.6.1 (our patched build): the doped cell's stress, less the undoped cell's and corrected for the plane waves' cutoff and the forces left on its atoms, over the host's stiffness. This is the strain that would free the cell, to first order, averaged over the dopant's orientations. It includes the free carriers' own effect. The bands below are at the undoped lattice, and the gap's further change is the undoped host's under this strain, in r²SCAN+rVV10.", "known_error": "Against measured lattices, for 17 dopants in Si, Ge, diamond, GaAs, GaSb and two oxides, the median error in the strain over the dopants' density was 0.25 Å³, or 9%, with every sign right, which passed our check. In those oxides, Nb's in SrTiO₃ was 1% too large, and Sn's in In₂O₃ 37% too small. It has no layered host. ", "mean_linear_strain_percent": -0.112, "by_axis_percent": {"across c": 0.106, "along c": -0.546}, "linear_strain_over_the_dopants'_density_ang3": -2.21, "gap's_further_change_eV": -0.027}, "bands": {"method": "Each method is a self-consistent run in VASP 6.6.1 (our patched build) on the structure above, with a Gaussian smearing of 0.08 eV and no spin–orbit coupling. Our own script unfolds its orbitals by projecting them on the host's Bloch states. A doped cell's band edge is where most of the weight of the host's edge state has gone, so the dopant's own states may lie in the gap beyond it. Where the dopant splits degenerate states, an edge or valley is the mean of those that fold onto one k-point of the cell. Changes are from the same cell with no dopant, and an edge's own shift is against the mean potential at the cores of the host's atoms beyond the dopant's neighbours. A share on an atom is that of the weight within all the atoms' spheres. Carriers count as free where over half of their orbital (or 35%, if that gives a whole number of them) lies on the host's few states nearest the edge, or nearly all on its nearest dozen, and the edge itself holds some. Two filled orbitals that share one such state evenly count as one. The plane waves reach 330 eV, with the PAW files Se_GW, V_sv and W_sv. The undoped host's Fermi surface for that many carriers comes from fine k-meshes of its primitive cell, in the same method, at 0 K, and gives the rigid bands' values. The unfolded band's shift and slope at 4 pairs of k-points then give the values with the dopant, and those with the same carriers in a uniform background in its place. Those points lie away from the array's Bragg planes, on HSE06's surface for the nearest of 0.5, 1, 2 or 3 carriers in the cell. An ordered array also slows an orbital just by mixing in the host's states that it folds nearby, as a random alloy wouldn't. So the slope is divided by that which the same mixture of up to 14 of the nearest would have in the rigid bands. The Fermi level and the edges keep the array's repulsion between those states, except among nearly level ones, whose mean is taken. The optical mass is ne²/ε₀ωp², with ωp unscreened, so a measured plasma edge lies lower by about √ε∞. It has no enhancement by phonons. None of these functionals has the carriers' dynamical screening, which narrows a real doped crystal's gap, and only the hybrid has part of their exchange. The array folds host states near the valence edge onto each other, and the dopant's self-consistent potential mixes them. The scattering potential is the root-mean-square matrix element between those that first become nearly level, about 0.27 eV from the edge and 0.95 Å⁻¹ apart, times the cell's volume. Where a second band is nearly level at the same wavevector, the mean includes the element with it too, which may be zero by symmetry. In the Born approximation the rate of scattering between them goes as its square. It isn't a mobility, and says nothing of scattering between other states. It's left out where the dopant mixes them strongly with further levels. Levels are from the doped cell's valence edge, and their ranges are over the k-points that were run. The dopant's own are the states with over a quarter of their weight on it, within the energies that were looked at.", "known_error": "The masses missed our check against measured plasma energies: for 10 pairs of host and dopant, HSE06's median error was 32%, and the meta-GGAs' 19 to 34%. In HSE06, Mo in In₂O₃ got no mass, and counts as a miss. P in Ge was within 1%, Sn in In₂O₃ about 10% too light, C in GaAs 45% too heavy, and Nb in SrTiO₃ 65% too light. Two labs' masses for Al in ZnO themselves differ by a factor of 1.8. The rise of the absorption edge, or of the Fermi level over the valence edge, missed our check: for 10 donors in oxides and GaN, HSE06's was always above the measured one, by a median of 0.24 eV, or 82%, and the meta-GGAs' by 0.23 to 0.29 eV. It had the right order in 39 of the 41 pairs of one lab's samples that differ by over 0.05 eV. The gap's narrowing by carriers missed our check: for Si in β-Ga₂O₃ and Zn in GaAs, HSE06 gave only about 12% of that inferred from measurements, and the meta-GGAs about 5%. In our tests on F in ZnO and Al in Si, a cutoff of 620 eV with finer grids moved the meta-GGAs' change of gap, Fermi level and mass by at most 1%. For Al in 54 atoms of Si, a finer k-mesh moved HSE06's by 3%, 1% and under 1%. The array's shape matters. For 147 dopants in two shapes of cell, scaled to one concentration, r²SCAN's change of gap differed by a median of 0.012 eV (28% of it), and for one in ten by over 0.04 eV, or more than its own size. Between two shapes of cell, for 120 donors and acceptors in r²SCAN, the dopant's effect on the Fermi level differed by a median of 0.006 eV (2% of its depth), and for one in ten by over 0.04 eV (9%). Its effect on the mass differed by under 4% of the mass for nine in ten. ", "r²SCAN, a meta-GGA": {"k_mesh": "4×4×4, shifted off Γ", "spin": "It was run without spin.", "outcome": "Each dopant gives 1 free hole to the host's valence band, or 5.0×10²⁰ cm⁻³.", "undoped_gap_eV": 1.136, "gap_change_eV": -0.04, "conduction_edge": {"shift_eV": 0.026, "weight_kept_percent": 99, "on_the_dopant_percent": 3.4}, "valence_edge": {"shift_eV": 0.066, "weight_kept_percent": 96, "on_the_dopant_percent": 7.2}, "next_valleys": [{"band": "conduction", "at": "0.25 of the way from K to H", "from_the_edge_when_undoped_eV": 0.255, "change_eV": -0.025}, {"band": "valence", "at": "K", "from_the_edge_when_undoped_eV": 0.225, "change_eV": -0.039}], "free_holes": {"with_the_dopant": {"fermi_level_below_the_valence_edge_eV": 0.217, "fermi_level_below_the_conduction_edge_eV": 1.313, "optical_mass_in_electron_masses": 0.905, "unscreened_plasma_energy_eV": 0.876}, "undoped_in_a_uniform_background": {"gap_change_eV": 0.007, "fermi_level_below_the_valence_edge_eV": 0.257, "optical_mass_in_electron_masses": 0.856, "unscreened_plasma_energy_eV": 0.901}, "undoped_with_rigid_bands": {"fermi_level_below_the_valence_edge_eV": 0.258, "optical_mass_in_electron_masses": 0.852, "optical_mass_by_axis": {"across c": 0.776, "along c": 1.06}, "unscreened_plasma_energy_eV": 0.903, "states_at_the_fermi_level_per_eV_cm3": 4.2e+21}, "rigid_bands'_change_with_spin_orbit_coupling": {"fermi_level's_depth_eV": -0.053, "optical_mass_percent": -15}}, "band_at_the_fermi_surface": {"slope_over_the_undoped_band's": 0.94, "at_each_pair_of_k_points": [0.91, 0.95, 0.95, 0.95], "with_only_the_seven_nearest_put_down_to_the_array": 0.9, "with_the_array's_own_slowing": 0.68, "weight_kept_percent": 75, "on_the_dopant_percent": 13.0, "mostly_in_its_shell": "d", "on_the_replaced_atom_when_undoped_percent": 2.3}, "scattering_potential_for_holes_eV_ang3": 47.0}, "TASK, a meta-GGA made for band gaps": {"k_mesh": "4×4×4, shifted off Γ", "spin": "It was run without spin.", "outcome": "Each dopant gives 1 free hole to the host's valence band, or 5.0×10²⁰ cm⁻³.", "undoped_gap_eV": 1.395, "gap_change_eV": -0.054, "conduction_edge": {"shift_eV": 0.023, "weight_kept_percent": 99, "on_the_dopant_percent": 4.5}, "valence_edge": {"shift_eV": 0.077, "weight_kept_percent": 95, "on_the_dopant_percent": 7.8}, "next_valleys": [{"band": "conduction", "at": "0.25 of the way from K to H", "from_the_edge_when_undoped_eV": 0.096, "change_eV": -0.02}, {"band": "valence", "at": "K", "from_the_edge_when_undoped_eV": 0.222, "change_eV": -0.04}], "free_holes": {"with_the_dopant": {"fermi_level_below_the_valence_edge_eV": 0.22, "fermi_level_below_the_conduction_edge_eV": 1.561, "optical_mass_in_electron_masses": 0.854, "unscreened_plasma_energy_eV": 0.902}, "undoped_in_a_uniform_background": {"gap_change_eV": 0.003, "fermi_level_below_the_valence_edge_eV": 0.265, "optical_mass_in_electron_masses": 0.809, "unscreened_plasma_energy_eV": 0.927}, "undoped_with_rigid_bands": {"fermi_level_below_the_valence_edge_eV": 0.265, "optical_mass_in_electron_masses": 0.807, "optical_mass_by_axis": {"across c": 0.729, "along c": 1.03}, "unscreened_plasma_energy_eV": 0.928, "states_at_the_fermi_level_per_eV_cm3": 4.3e+21}}, "band_at_the_fermi_surface": {"slope_over_the_undoped_band's": 0.95, "at_each_pair_of_k_points": [0.91, 0.95, 0.95, 0.95], "with_only_the_seven_nearest_put_down_to_the_array": 0.9, "with_the_array's_own_slowing": 0.65, "weight_kept_percent": 72, "on_the_dopant_percent": 14.0, "mostly_in_its_shell": "d", "on_the_replaced_atom_when_undoped_percent": 2.3}, "scattering_potential_for_holes_eV_ang3": 53.0, "dopant's_own_levels": [{"shell": "d", "lies": "in the conduction band", "mean_eV": 1.87, "range_eV": [1.63, 2.03], "filled_percent": 0, "on_the_dopant_percent": 31}], "energies_looked_at_eV": [-1.4, 2.7]}, "LAK, a meta-GGA made for gaps and bonding": {"k_mesh": "4×4×4, shifted off Γ", "spin": "It was run without spin.", "outcome": "Each dopant gives 1 free hole to the host's valence band, or 5.0×10²⁰ cm⁻³.", "undoped_gap_eV": 1.201, "gap_change_eV": -0.047, "conduction_edge": {"shift_eV": 0.026, "weight_kept_percent": 99, "on_the_dopant_percent": 3.6}, "valence_edge": {"shift_eV": 0.073, "weight_kept_percent": 96, "on_the_dopant_percent": 7.2}, "next_valleys": [{"band": "conduction", "at": "0.25 of the way from K to H", "from_the_edge_when_undoped_eV": 0.263, "change_eV": -0.024}, {"band": "valence", "at": "K", "from_the_edge_when_undoped_eV": 0.223, "change_eV": -0.032}], "free_holes": {"with_the_dopant": {"fermi_level_below_the_valence_edge_eV": 0.226, "fermi_level_below_the_conduction_edge_eV": 1.379, "optical_mass_in_electron_masses": 0.859, "unscreened_plasma_energy_eV": 0.899}, "undoped_in_a_uniform_background": {"gap_change_eV": 0.001, "fermi_level_below_the_valence_edge_eV": 0.265, "optical_mass_in_electron_masses": 0.81, "unscreened_plasma_energy_eV": 0.926}, "undoped_with_rigid_bands": {"fermi_level_below_the_valence_edge_eV": 0.264, "optical_mass_in_electron_masses": 0.809, "optical_mass_by_axis": {"across c": 0.751, "along c": 0.955}, "unscreened_plasma_energy_eV": 0.927, "states_at_the_fermi_level_per_eV_cm3": 4.2e+21}}, "band_at_the_fermi_surface": {"slope_over_the_undoped_band's": 0.94, "at_each_pair_of_k_points": [0.91, 0.95, 0.95, 0.95], "with_only_the_seven_nearest_put_down_to_the_array": 0.9, "with_the_array's_own_slowing": 0.68, "weight_kept_percent": 76, "on_the_dopant_percent": 13.0, "mostly_in_its_shell": "d", "on_the_replaced_atom_when_undoped_percent": 2.3}, "scattering_potential_for_holes_eV_ang3": 48.0, "dopant's_own_levels": [{"shell": "d", "lies": "in the conduction band", "mean_eV": 1.86, "range_eV": [1.61, 2.02], "filled_percent": 0, "on_the_dopant_percent": 31}], "energies_looked_at_eV": [-1.4, 2.6]}, "no_result": {"HSE06": "It wasn't run in this cell."}, "agreement": "The methods agree on the number of free carriers. At the undoped lattice the gap narrows in r²SCAN, TASK and LAK. Against the rigid bands', the optical mass changes by no more than 8% in r²SCAN, TASK and LAK."}, "run_times": ["PBEsol relaxation of a doped cell in VASP, 6 runs (72 atoms): 461 to 1,422 s each on 16 vCPUs (AMD EPYC, Intel Xeon).", "r²SCAN+rVV10 relaxation of a doped cell in VASP, 3 runs (72 to 96 atoms): 1,461 to 2,890 s each on 32 vCPUs (AMD EPYC, Intel Xeon).", "r²SCAN bands of the doped cell in VASP (96 atoms): 1,740 s on 32 vCPUs (AMD EPYC).", "r²SCAN+rVV10 stress of the doped cell in VASP (96 atoms): 2,960 s on 32 vCPUs (AMD EPYC).", "r²SCAN+rVV10 stress of the undoped cell in VASP (96 atoms): 1,237 s on 32 vCPUs (AMD EPYC).", "r²SCAN bands of the undoped cell in VASP (96 atoms): 1,706 s on 32 vCPUs (AMD EPYC).", "r²SCAN bands of the undoped cell with carriers in a uniform background in VASP (96 atoms): 1,156 s on 32 vCPUs (Intel Xeon).", "TASK bands of the doped cell in VASP (96 atoms): 1,576 s on 32 vCPUs (Intel Xeon).", "TASK bands of the undoped cell in VASP (96 atoms): 1,294 s on 32 vCPUs (Intel Xeon).", "TASK bands of the undoped cell with carriers in a uniform background in VASP (96 atoms): 844 s on 32 vCPUs (Intel Xeon).", "LAK bands of the doped cell in VASP (96 atoms): 1,403 s on 32 vCPUs (AMD EPYC).", "LAK bands of the undoped cell in VASP (96 atoms): 1,662 s on 32 vCPUs (AMD EPYC).", "LAK bands of the undoped cell with carriers in a uniform background in VASP (96 atoms): 1,701 s on 32 vCPUs (AMD EPYC)."]}